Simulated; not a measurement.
{"formula": "Ce2Ni5C3", "space_group": "P4/mbm", "property": "magnetic ground state among collinear orders", "method": {"name": "r²SCAN", "program": "dft", "known_error": "On compounds of Ce, Yb and the actinides in our tests, it told rightly whether a magnet has a net moment or is an antiferromagnet in 29 of 41, and gave moments to 30 of 43 that have no magnetic order. Its competing phases and elements may have used any of our builds. Put on one zero, their energies agreed within 0.13 meV per atom in nine of ten, but about one magnetic run in fifty ended in another state."}, "notes": ["The moments are spins alone, and a site's is that within a sphere whose radius is about 0.4 of its atom's shortest bond.", "A label such as Ni1 counts that element's sites, in the structure's order.", "The polarisation is averaged over about 0.1 eV.", "r²SCAN leaves the 4f electron of trivalent Ce at the Fermi level, which can make an insulator a metal. A partly filled 4f shell has several states in r²SCAN, and a calculation can end in one that is up to 0.1 eV per atom above the lowest.", "r²SCAN can give a metal moments that are too large, or that the real one lacks, and can choose the wrong order.", "The moment on Ce is the spin alone, without the orbital moment, which opposes the spin and is usually larger."], "caution": "Some of these results are doubtful; see the notes after them.", "values": {"magnetic_order": "ferromagnetic", "kind_of_order_is_decided_in_this_method": false, "net_moment_μB_per_formula_unit": 1.73, "magnetisation_T": 0.15, "site_moments_μB": {"Ce": 0.82, "Ni1": -0.09}, "spin_polarisation_at_fermi_level_percent": 65, "list_of_orders_from_another_structure_or_filling": [{"order": "spins opposed in all of the Ce–Ce pairs at 3.71 Å, half at 4.37 Å and all at 6.18 Å", "energy_meV_per_magnetic_atom": -16.2}, {"order": "spins opposed in all of the Ce–Ce pairs at 3.71 Å, half at 4.37 Å and none at 6.18 Å", "energy_meV_per_magnetic_atom": -16.1}, {"order": "spins opposed in none of the Ce–Ce pairs at 3.71 Å and half at 4.37 Å", "energy_meV_per_magnetic_atom": -7.3}, {"order": "spins opposed in half of the Ce–Ce pairs at 3.71 Å and half at 4.37 Å", "energy_meV_per_magnetic_atom": -5.0}, {"order": "parallel spins", "energy_meV_per_magnetic_atom": 0}]}, "structure": {"cell": {"a": 8.229, "c": 3.951}, "sites": [["Ce", "4g", 0.1602, 0.6602, 0], ["Ni", "2a", 0, 0, 0], ["Ni", "8j", 0.0765, 0.2122, 0.5], ["C", "2b", 0, 0, 0.5], ["C", "4h", 0.4416, 0.9416, 0.5]], "relaxed_in": "r²SCAN", "starting_structure": "a calculated one from the Materials Project"}, "ground_state": {"method": "r²SCAN", "program": "dft", "energy_above_hull_meV_per_atom": 0}, "notes_on_the_results": {"notes": ["By their coarse meshes of k-points, the list's energies can be several meV off.", "The runs in the list of orders had another structure, spin state or filling of the orbitals than the ground state, so their energies don't measure the coupling of its spins.", "The magnetic order is undecided, since the lowest states are too close to rank with confidence. One of them has a net moment of 0.9 μB per formula unit, and the values are for another.", "This is the lowest state found from 12 collinear starts. The list's distances and energies, per Ce, are from rougher runs with fewer k-points, on the structure to which parallel spins first relaxed. With the two compared states relaxed and with the full k-points, the best other state (spins opposed in half of the pairs at 3.71 Å and half at 4.37 Å) lies 2.8 meV per Ce higher. The list leaves out further states, from +2.1 up.", "Parallel spins gain 22 meV per Ce by a distortion that changes the crystal's symmetry, to which an opposed order led, and the comparison allows for that. Much of that gain may come from another filling of the f orbitals, and not from the atoms' moves."]}}